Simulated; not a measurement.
{"formula": "ScZr2P2", "space_group": "P4/mbm", "property": "optical response and colour of a metal", "method": {"name": "r²SCAN", "program": "dft", "known_error": "In our tests on 21 metals, its reflectance near 633 nm missed the measured one by 4 percentage points in the median, but by 19 to 28 in copper, TiN and AuAl₂, and in an earlier test by 38 in VN."}, "notes": ["The spectrum is that of independent particles, without local fields or spin–orbit coupling. The free electrons' damping isn't calculated, but taken as 0.1 eV. The transitions between bands are smeared by 0.1 eV, and their lifetimes, which would smooth peaks and dips, are left out.", "A reflectance is a flat surface's at normal incidence, and the colour is that of its mirror reflection in daylight. They and ε are means over polarisations. The film is free-standing and has that mean ε, and the sunlight is AM1.5G. The sphere is far smaller than the wavelength, and a value for a range is a mean over photon energy. The dip is the lowest clear local minimum from 390 to 750 nm, and its place is only rough.", "The lowest plasmon is taken as the first energy at which ε₁ rises through zero with an ε₂ under 2, or under 5 if that zero is sharp. The strongest peak of energy loss can lie far higher. Over 8 eV ε₁ often grazes zero, so the plasmon can be many eV wide, and another zero could have counted. Its energy hasn't been tested against measurement."], "structure": {"cell": {"a": 7.091, "c": 3.565}, "sites": [["Sc", "2a", 0, 0, 0], ["Zr", "4h", 0.1555, 0.6555, 0.5], ["P", "4g", 0.3565, 0.8565, 0]], "relaxed_in": "r²SCAN", "starting_structure": "a calculated one from the Alexandria database"}, "values": {"unscreened_plasma_energy_of_free_electrons_eV": 1.99, "least_unscreened_plasma_energy_over_polarisations_eV": 1.45, "polarisation_of_plasmon_and_onset": "along c", "lowest_plasmon_eV": 18.34, "interband_onset_eV": null, "reflectance_percent": {"450 nm": 41, "550 nm": 47, "633 nm": 46, "650 nm": 47}, "permittivity_at_633_nm": {"ε1": 5.5, "ε2": 17}, "dip_in_reflectance": {"wavelength_nm": 450, "reflectance_percent": 41}, "interband_ε2": {"0.5 eV": 34, "0.75 eV": 32, "1 eV": 36, "1.25 eV": 27, "1.5 eV": 25, "2 eV": 16, "3 eV": 15, "5 eV": 11}, "colour_CIELAB": {"L*": 74, "a*": -3, "b*": 5, "C*": 6}, "sunlight_absorbed_by_an_opaque_piece_percent": 49, "daylight_through_a_10_nm_film_percent": 26, "width_of_hyperbolic_range_eV": 0.0, "absorption_of_a_small_sphere_in_water_um2_per_um3": {"400 to 700 nm": 13, "700 to 1350 nm": 4.9}, "mean_interband_ε2_from_800_to_2500_nm": 31}, "ground_state": {"method": "r²SCAN", "program": "dft", "energy_above_hull_meV_per_atom": 56, "magnetic_order": "none"}, "notes_on_the_results": {"notes": ["The free electrons' plasma energy is 1.99 eV (1.5 across c and 2.8 along c). The plasmon is given for light polarised along c, where the crystal conducts best. That polarisation's ε₁ first rises through zero at 0.47 eV, but with an ε₂ of 23 that is too damped to count as a plasmon. The lowest zero that is sharp, or has little loss, is the plasmon at 18.34 eV.", "For light polarised along c, the ε₂ of the transitions between bands is already over 1 at 0.3 eV, the lowest energy that is looked at, so no onset is given. A clear window, in which it stays under 1 just above the plasmon, is looked for only where the plasmon lies under 5 eV.", "At 633 nm, depending on the polarisation, it reflects 47% across c and 44% along c, a contrast of 3 points.", "The absorption of a small sphere of it in water has no strong, clear peak between 0.5 and 5 eV, but rises to 41 μm² per μm³ by 5 eV. The sphere's plasmon needs ε₁ near −3.5 and a small ε₂.", "From 5.68 eV to 6.15 eV, ε₁ is negative for one polarisation and positive for another, and that is the widest of several such stretches. But to count as hyperbolic it has to be larger in size than ε₂ in both, and no such range is 0.05 eV wide. Within that stretch it comes nearest at 5.72 eV, where ε is 0.28 + 9.0i across c and −0.26 + 9.2i along c."]}, "run_times": {"this_property": ["r²SCAN single point with independent-particle optics (10 atoms, 350 k-points, 175-point k-mesh for the optics, 129 bands, k·p interpolation between the k-points): 61 s on 4 vCPUs (AMD EPYC)."]}}